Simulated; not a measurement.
{"property": "migration barrier of a dopant or an impurity", "host": "Cu", "host_structure": "fcc", "guest": "V", "defect": "V on a site of Cu, paired with a vacancy of Cu", "definition": "The highest point of the lowest path that was found on which the guest can travel without end in at least one direction, counted from the defect's lowest form (a form is a relaxed local minimum). As for diffusion in equilibrium, the path needn't pass through that form, though a guest that starts there has to get out of it first. Only paths on which the vacancy stays within 3.6 Å of the guest's site count, so the path has any way that the vacancy needs round the guest as well as their exchange. It leaves out the energy to form the vacancy.", "method": "Plane-wave PAW DFT in our DFT code, on the host's r²SCAN lattice, with the supercell fixed and all atoms free. Forms were relaxed from many starts and joined by climbing-image elastic bands, in r²SCAN at 420 eV, in 108 sites with 2×2×2 k-points. In all it took 9 relaxations and 8 bands in r²SCAN. r²SCAN's barrier is from single points on the deciding structures, at 520 eV with 4×4×4 k-points. The moments were free, from one start in which none was reversed. There is no zero-point, thermal, spin–orbit or added dispersion term.", "known_errors": "r²SCAN missed 10 measured activation energies of solutes in Cu and Al by 0.23 eV on average (at worst 0.56 too low). No other host was checked. The search can miss a lower form or path. A second one, with other random starts and twice the effort, moved 3 of 97 barriers by over 0.1 eV. VASP, on the same structures, came within 0.02 eV of 18 r²SCAN barriers of closed-shell defects in hosts with a gap, on average, and 0.11 at worst.", "migration_barrier_eV": {"r2SCAN": 0.71}, "r2SCAN_barrier_is_for_travel": "in all three dimensions", "highest_hop_in_which_the_guest_moves": {"top_over_the_lowest_form_eV": {"r2SCAN": 0.58}, "top_over_its_own_lower_end_in_r2SCAN_as_relaxed_eV": 0.58}, "diffusion_by_thermal_vacancies": {"about": "The activation energy is the formation energy, less the binding (positive if they attract), plus the migration barrier, all in r²SCAN.", "r2SCAN_vacancy_formation_eV": 1.18, "r2SCAN_binding_of_the_lowest_pair_eV": 0.0, "r2SCAN_activation_energy_eV": 1.89}, "directions": {"about": "These are r²SCAN's as relaxed, and those by extent count from form A. Directions and planes are in the conventional cell, and stand for their equivalents, which together may span more dimensions than one path does. All but the lowest had a lighter search, and so are upper bounds.", "r2SCAN_barriers_by_extent_of_travel_eV": {"in all three dimensions": 0.74}}, "path": {"about": "Structures and energies here are r²SCAN's as relaxed, before the final single points, and energies count from form A. A letter stands for all of a form's copies by symmetry, and a hop may be taken either way. Up to five of the lowest forms are listed, with those on the path. Other atoms than those named may lie well off their sites.", "forms": {"A": {"r2SCAN_energy_eV": 0.0, "is": "V on a site of Cu, with a site of Cu empty 3.6 Å from its own. Nearest to the guest are 12 Cu at 2.55 to 2.56 Å."}, "B": {"r2SCAN_energy_eV": 0.0, "is": "V on a site of Cu, with a site of Cu empty 2.5 Å from its own. Nearest to the guest are 11 Cu at 2.52 to 2.65 Å."}}, "hops": [{"hop": 1, "between": ["B", "A"], "largest_moves": "Cu by 2.4 Å", "r2SCAN_energies_along_it_eV": [0.0, 0.17, 0.59, 0.74, 0.56, 0.18, 0.0], "is_the_highest": true}, {"hop": 2, "between": ["B", "B"], "largest_moves": "V by 2.3 Å", "r2SCAN_energies_along_it_eV": [0.0, 0.13, 0.44, 0.58, 0.47, 0.14, 0.0]}], "a_sequence_of_hops_that_repeats": [1, 2, 1], "at_the_highest_saddle": "Nearest to the guest are 12 Cu at 2.51 to 2.71 Å."}, "r2SCAN_as_relaxed_by_sites_in_the_supercell_eV": {"108": 0.74}, "structures": {"about": "The cells are the host's r²SCAN ones. The atoms are those within 4.5 Å of the guest, in Å from it, as r²SCAN relaxed them. The saddle needn't lie beside the lowest form.", "space_group": "Fm-3m (225)", "conventional_cell_ang": [[3.577, 0.0, 0.0], [0.0, 3.577, 0.0], [0.0, 0.0, 3.577]], "supercell_ang": [[0.0, 0.0, 10.73], [10.73, 0.0, 0.0], [0.0, 10.73, 0.0]], "lowest_form": ["V 0.00 0.00 0.00", "Cu -0.01 -1.80 1.80", "Cu -0.01 -1.80 -1.81", "Cu -0.01 1.81 1.80", "Cu -0.01 1.80 -1.80", "Cu -1.83 -1.78 0.00", "Cu -1.83 0.00 1.78", "Cu 1.81 -1.81 0.00", "Cu -1.83 1.78 0.00", "Cu -1.83 0.00 -1.78", "Cu 1.81 0.00 1.81", "Cu 1.81 0.00 -1.81", "Cu 1.81 1.81 0.00", "Cu -0.01 -3.57 0.00", "Cu -0.01 0.00 3.57", "Cu -0.01 0.00 -3.58", "Cu -0.01 3.58 0.00", "Cu 3.58 0.00 0.00", "Cu -3.59 -1.78 1.78", "Cu -3.59 -1.77 -1.78", "Cu -3.59 1.78 1.78", "Cu -3.59 1.78 -1.78", "Cu -1.80 -3.57 1.79", "Cu -1.80 -1.79 3.57", "Cu -1.80 -3.57 -1.79", "Cu -1.80 1.79 3.57", "Cu -1.80 3.57 1.79", "Cu -1.80 -1.79 -3.57", "Cu -1.80 3.57 -1.79", "Cu 1.79 -3.58 1.79", "Cu -1.80 1.79 -3.57", "Cu 1.79 -1.79 3.58", "Cu 1.79 -3.58 -1.79", "Cu 1.79 1.79 3.58", "Cu 1.79 -1.79 -3.58", "Cu 1.79 3.58 1.79", "Cu 1.79 3.58 -1.79", "Cu 1.79 1.79 -3.58", "Cu 3.59 -1.79 1.79", "Cu 3.59 -1.79 -1.79", "Cu 3.59 1.79 1.79", "Cu 3.59 1.79 -1.79"], "highest_saddle": ["V 0.00 0.00 0.00", "Cu 1.76 -1.79 0.00", "Cu -0.09 1.72 1.84", "Cu -0.09 1.72 -1.84", "Cu -1.90 1.72 0.00", "Cu 1.68 -0.11 1.95", "Cu 1.68 -0.11 -1.95", "Cu -0.10 -1.88 1.80", "Cu -0.10 -1.88 -1.80", "Cu -1.89 -0.07 1.79", "Cu -1.89 -0.07 -1.79", "Cu -1.88 -1.86 0.00", "Cu 2.57 0.85 0.00", "Cu -0.06 3.44 0.00", "Cu -0.14 -0.09 3.61", "Cu -0.14 -0.09 -3.61", "Cu -0.08 -3.64 0.00", "Cu -3.70 -0.07 0.00", "Cu 1.69 3.45 1.79", "Cu 1.69 3.45 -1.79", "Cu 3.47 -1.85 -1.79", "Cu 3.47 -1.85 1.79", "Cu -1.89 3.49 1.78", "Cu -1.89 3.49 -1.78", "Cu 1.68 1.72 3.63", "Cu 1.68 1.72 -3.63", "Cu 3.51 1.74 1.94", "Cu 3.51 1.74 -1.94", "Cu 1.70 -3.65 -1.77", "Cu 1.70 -3.65 1.77", "Cu -1.91 1.71 3.58", "Cu -1.91 1.71 -3.58", "Cu 1.68 -1.91 3.62", "Cu 1.68 -1.91 -3.62", "Cu -3.71 1.70 -1.78", "Cu -3.71 1.70 1.78", "Cu -1.91 -1.88 3.57", "Cu -1.91 -1.88 -3.57", "Cu -1.89 -3.66 -1.77", "Cu -1.89 -3.66 1.77"]}, "warnings_in_any_run_including_those_set_aside": {"cutoff_below_recommended": "The cutoff of 420 eV is below the recommended 500 eV.", "neb_electronic_states": "The barrier may be based on energies from two different electronic states."}, "run_times": ["a stretch of the search, which is many r²SCAN relaxations and elastic bands, in our DFT code, 2 runs (107 atoms): 2,857 to 6,627 s each on 32 vCPUs (AMD EPYC).", "r²SCAN single point, at the higher cutoff and on the finer mesh, in our DFT code, 3 runs (107 atoms): 498 to 1,410 s each on 16 vCPUs (AMD EPYC).", "r²SCAN single point, at the higher cutoff and on the finer mesh, in our DFT code, 5 runs (107 atoms): 733 to 922 s each on 32 vCPUs (AMD EPYC, Intel Xeon).", "r²SCAN relaxation and single point of a cell without the pair, in our DFT code, 3 runs (107 to 108 atoms): 389 to 888 s each on 16 vCPUs (AMD EPYC).", "r²SCAN relaxation and single point of a cell without the pair, in our DFT code, 2 runs (108 atoms): 977 to 988 s each on 32 vCPUs (AMD EPYC)."]}